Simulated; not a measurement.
{"formula": "ZnH4C4O4", "space_group": "C2", "property": "band gap", "method": {"name": "HSE06, without phonons or spin–orbit coupling, but for the values that name the coupling", "program": "dft"}, "notes": ["HSE06's band edges were sought on its k-mesh, at points where the ground state's bands lie at or near their edges, and where its own levels pointed to a narrower gap. So a place that symmetry doesn't fix is usually taken from those bands, and is only rough.", "Coordinates of k are in the reciprocal axes of the conventional cell."], "structure": {"cell": {"a": 7.554, "b": 6.092, "c": 6.262, "beta": 108.68}, "sites": [["Zn", "2a", 0, 0, 0], ["H", "4c", 0.1202, 0.3458, 0.683], ["H", "4c", 0.2057, 0.5069, 0.5085], ["C", "4c", 0.0963, 0.4992, 0.5873], ["C", "4c", 0.1301, 0.681, 0.759], ["O", "4c", 0.0042, 0.808, 0.2503], ["O", "4c", 0.2116, 0.2015, 0.0916]], "relaxed_in": "r²SCAN", "starting_structure": "a measured one from the Crystallography Open Database"}, "values": {"band_gap_eV": 6.9, "gap_type": "indirect", "valence_top_at": "zone-boundary point k = (1, 0, 0)", "conduction_bottom_at": "near k = (0.19, 0.19, −0.19)", "least_direct_gap_eV": 7.09, "least_direct_gap_at": "near k = (0.34, 0.35, −0.19)", "band_gap_with_spin_orbit_eV": 6.9}, "ground_state": {"method": "r²SCAN", "program": "dft", "energy_above_hull_meV_per_atom": 102, "band_gap_eV": 5.54, "magnetic_order": "none"}, "notes_on_the_results": {"notes": ["Spin–orbit coupling doesn't change the gap in r²SCAN on this structure, and so is taken not to change HSE06's."], "on_the_method": {"known_error": "In our tests on 19 crystals other than halides to which it gave over 6 eV, HSE06 missed the measured gap, mostly an edge of absorption, by 0.65 eV on average, and was usually too narrow."}}, "run_times": {"this_property": ["HSE06 single point with band energies (13 atoms, 45 k-points, bands at 8 k-points): 14 s on 16 vCPUs (AMD EPYC).", "r²SCAN+SOC single point with band energies (13 atoms, 75 k-points, with a search for the band edges over many further k-points): 14 s on 16 vCPUs (AMD EPYC).", "Together these used 7.5 vCPU-minutes.", "Of these, the runs added for a study of the band edges with spin–orbit coupling (methods run: r²SCAN+SOC) used 3.7 vCPU-minutes.", "A calculation may also rest on runs that weren't added for it."]}}